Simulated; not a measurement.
{"material": "amorphous B₄₀Mo₃₁W₁₉Ti₁₀", "nominal_atomic_percent": {"B": 40.0, "Mo": 31.0, "Ti": 10.0, "W": 19.0}, "how_its_cells_were_made": "The learned potential PET-MAD-S 1.6 cooled 6 melts of about 100 atoms (starting temperature 4100 to 4500 K) at 110 to 120 K/ps, with its pressure corrected to DFT's, to 45% of their starting temperature, and then to 300 K in a few ps. VASP, in r²SCAN at one k-point, without spin, then relaxed each glass's atoms and volume at 0 K. So fast a quench leaves more disorder than a real glass has, and the composition may really crystallise or unmix.", "cell": "Number 6 of 6. One cell's values scatter about the glass's.", "atoms_in_the_cell": {"B": 40, "Mo": 31, "Ti": 10, "W": 19}, "structure": {"method": "A learned potential's quench, relaxed in r²SCAN by VASP.", "cubic_cell_side_angstrom": 10.635, "positions_angstrom": {"B": [[0.35, 3.38, 8.29], [1.33, 2.9, 4.05], [1.24, 8.47, 6.52], [7.56, 8.3, 2.87], [4.68, 5.46, 0.52], [1.12, 1.04, 3.83], [4.19, 7.92, 3.24], [7.63, 3.79, 2.58], [5.21, 3.74, 0.06], [3.07, 6.01, 10.56], [5.83, 0.97, 0.71], [3.02, 6.82, 8.94], [8.42, 2.13, 3.53], [9.16, 9.01, 2.89], [4.77, 2.36, 1.19], [6.64, 3.94, 4.16], [4.93, 9.29, 6.17], [8.47, 8.24, 4.42], [7.02, 8.53, 10.24], [2.99, 0.68, 8.08], [6.12, 6.0, 7.96], [0.47, 2.02, 7.23], [10.24, 6.58, 9.93], [8.24, 4.53, 9.06], [3.93, 9.19, 4.49], [5.17, 3.05, 4.45], [2.05, 4.11, 2.74], [0.24, 7.9, 0.3], [9.14, 0.22, 0.25], [8.82, 7.93, 7.48], [4.42, 2.45, 5.94], [6.51, 10.12, 5.93], [7.59, 1.42, 7.71], [10.28, 1.57, 0.38], [10.25, 8.85, 7.09], [2.58, 10.35, 9.51], [7.53, 4.98, 7.6], [8.93, 4.99, 1.57], [9.87, 6.08, 2.61], [4.97, 2.88, 7.67]], "Mo": [[3.13, 6.19, 2.27], [5.08, 5.91, 4.25], [1.18, 2.18, 1.75], [9.26, 9.04, 9.44], [2.76, 3.15, 7.47], [6.28, 1.72, 2.81], [5.03, 9.9, 2.39], [10.05, 1.66, 5.11], [7.03, 1.98, 5.61], [4.28, 4.81, 8.88], [7.06, 4.98, 0.42], [5.82, 7.39, 1.61], [7.92, 6.69, 9.15], [0.91, 5.61, 3.96], [2.11, 6.22, 6.85], [9.95, 0.49, 2.46], [3.25, 0.65, 0.92], [4.56, 6.9, 6.68], [0.8, 5.66, 1.07], [7.16, 0.25, 9.51], [4.36, 1.9, 9.6], [9.8, 5.64, 7.78], [5.23, 0.63, 7.45], [8.61, 4.43, 5.15], [4.96, 9.7, 10.18], [3.0, 3.78, 0.65], [3.4, 2.17, 3.24], [1.04, 7.92, 8.8], [6.09, 8.31, 4.54], [8.16, 2.16, 1.07], [7.47, 9.9, 1.33]], "Ti": [[0.6, 3.98, 6.04], [2.27, 1.17, 5.76], [6.78, 2.93, 9.12], [10.58, 9.7, 4.81], [9.88, 3.83, 10.32], [7.68, 5.99, 3.33], [1.59, 1.93, 9.61], [7.5, 6.71, 6.13], [5.13, 7.15, 9.62], [3.34, 8.97, 7.77]], "W": [[10.16, 7.15, 5.63], [2.37, 7.64, 4.67], [5.75, 4.4, 6.37], [0.75, 10.18, 0.26], [8.52, 10.28, 6.86], [6.55, 8.7, 7.8], [9.58, 1.29, 8.97], [0.88, 10.47, 7.81], [0.54, 8.1, 2.52], [1.45, 5.09, 9.13], [5.26, 4.24, 2.33], [2.34, 10.04, 3.03], [8.91, 3.16, 7.32], [2.76, 8.31, 0.19], [3.1, 4.26, 4.92], [8.79, 7.3, 1.08], [10.02, 3.7, 2.94], [4.89, 0.47, 4.72], [7.8, 10.47, 4.09]]}}, "density": {"method": "The volume that VASP's r²SCAN gave after the learned potential's quench.", "known_error": "Against 31 measured amorphous metals it was 3% high on average, and its root-mean-square error in a change was 9%.", "g_per_cm3": 10.2}, "resistivity": {"method": "Calculated by the Kubo–Greenwood formula, in r²SCAN without spin, by our plane-wave PAW DFT code, at 500 eV on a shifted 3×3×3 mesh. The formula's delta function is broadened to a half-width of 0.1 eV at 1/e of its height. The conductivity is averaged over the axes. The structure is VASP's relaxed one, with no thermal motion, so the temperature enters only by the Fermi function. Spin–orbit coupling, localisation beyond the cell, and a real sample's impurities, voids and surfaces are left out.", "known_error": "It narrowly missed our bar on 93 measured amorphous metals with under 40% of Mn, Fe and Co. It was about 10% low on average, and the root-mean-square error of the logarithm was 26% (32% among films), against 53% for one constant. By a split made afterwards, the 71 that are based on transition metals give 21% against 28%, with 83% of clearly different pairs in the right order, where our bar is 85%. All ten that measure over 300 µΩ cm came out at 0.4 to 0.7 of that. Only one of the 93 held nitrogen, and none was a boride or phosphide of an early transition metal.", "at_300_k_microohm_cm": 164.0, "at_other_broadenings_microohm_cm": {"0.05 eV": 169.0, "0.2 eV": 161.0, "0.4 eV": 155.0}, "notes_on_the_results": {"cautions": ["Among the checked alloys that were calculated at 100 to 200 µΩ cm, one constant did as well as this method (22%), so a small difference from another such alloy may not be real."]}}, "density_of_states": {"method": "Our sums over the same levels, in r²SCAN without spin, by our plane-wave PAW DFT code, each broadened by exp(−x²/s²) with s = 0.15 eV, and counting both spins.", "known_error": "It wasn't checked against measurements. A measured Sommerfeld coefficient is larger than the bare one, by the electrons' coupling to vibrations and spins.", "at_the_fermi_level_per_ev_and_atom": 0.44}, "run_times": ["r²SCAN ground state and Kubo–Greenwood sums in our DFT code (100 atoms): 116 s on 16 vCPUs (AMD EPYC)."]}